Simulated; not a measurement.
{"formula": "LuVO4", "space_group": "I4_1/a", "property": "effective masses", "method": {"name": "r²SCAN without spin–orbit coupling or phonons, as the bare bands' conductivity masses, averaged over each edge's carriers at 300 K", "program": "The DFT code and BoltzTraP2 26.3.1"}, "notes": ["A carrier's mass is the harmonic mean over directions.", "The distance to the next band is the least at one k-point, among the states within 0.1 eV of the edge.", "r²SCAN puts lutetium's filled 4f level too high, so it may form the valence top here or mix into it, where a real crystal's doesn't.", "The remaining notes are on the crystal's structure and ground state.", "A real form can lie above another if it is made at high pressure or temperature. DFT can also misrank two forms, as r²SCAN puts rutile above anatase, and hcp Co above bcc.", "In our tests on thirteen oxides of pentavalent V, the gap in r²SCAN was from 13% narrower than the measured one to 30% wider, and more often wider."], "caution": "Some of these results are doubtful; see the notes after them.", "values": {"electron_mass_mₑ": 2.5, "electron_masses_by_direction_mₑ": {"in the ab plane": 1.9, "along c": 6.3}, "electron_density_of_states_mass_mₑ": 2.7, "effective_density_of_conduction_states_at_300_K_per_cm3": 1.1e+20, "conduction_bottom_at": "Γ", "distance_to_the_next_conduction_band_eV": 0.14, "hole_mass_mₑ": 3.2, "hole_masses_by_direction_mₑ": {"in the ab plane": 2.3, "along c": 12}, "hole_density_of_states_mass_mₑ": 5.9, "effective_density_of_valence_states_at_300_K_per_cm3": 3.6e+20, "valence_top_at": "Γ", "distance_to_the_next_valence_band_eV": 0.0}, "structure": {"origin_choice": 2, "cell": {"a": 4.97, "c": 10.992}, "sites": [["Lu", "4a", 0, 0.25, 0.125], ["V", "4b", 0, 0.25, 0.625], ["O", "16f", 0.1502, 0.006, 0.2938]], "relaxed_in": "r²SCAN", "starting_structure": "a calculated one from the Materials Project"}, "ground_state": {"method": "r²SCAN", "program": "dft", "energy_above_hull_meV_per_atom": 21, "magnetic_order": "none"}, "notes_on_the_results": {"notes": ["Two bands meet at the valence top.", "The remaining notes are on the crystal's structure and ground state.", "The crystal lies 21 meV per atom above another structure of this formula, a measured one (COD 9013518) in space group I4_1/amd."], "on_the_method": {"known_error": "We have no test on bands as narrow as its holes', whose masses depend strongly on the functional, and whose real carriers often hop as small polarons, while in our tests the electrons' masses of 12 semiconductors were 8% off HSE06's."}}, "run_times": {"this_property": ["r²SCAN single point with band energies (12 atoms, 75 k-points, bands at 67 k-points): 10 s on 4 vCPUs (Intel Xeon).", "r²SCAN single point with band energies, 4 runs (12 atoms, 75 k-points): from 10 s (bands at 275 k-points) to 13 s (bands at 320 k-points) on 16 vCPUs, summing to 44 s.", "BoltzTraP2, band interpolation and Boltzmann transport (12 atoms, 6 bands, 513 irreducible k-points): 8 s on 4 vCPUs (Intel Xeon).", "Together these used 13 vCPU-minutes."]}}